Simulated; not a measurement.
{"formula": "Cr2(SO4)3", "space_group": "R-3", "property": "relaxed structure and ground state", "method": {"name": "PBEsol", "program": "VASP 6.6.1", "in_general": "The crystal is relaxed with density functional theory in VASP, a plane-wave PAW code, using PBEsol, a GGA functional, with spin. DFT starts from a learned potential's guess (PET-MAD or PET-OMat) where that lies near the starting structure, and from the starting structure too where the guess goes far. A few collinear magnetic orders are tried wherever a moment survives, and the relaxation keeps the starting symmetry unless such an order lowers it. All this is at 0 K, for perfectly ordered crystals, without zero-point energy, spin–orbit coupling, a Hubbard U or long-range dispersion forces. VASP gives the energies, forces and stresses, and our own optimiser moves the atoms and the cell, with the stress corrected for the finite cutoff."}, "structure": {"cell": {"a": 8.129, "c": 22.041}, "sites": [["Cr", "6c", 0, 0, 0.144], ["Cr", "6c", 0, 0, 0.3484], ["S", "18f", 0.0024, 0.2902, 0.7493], ["O", "18f", 0.0093, 0.8033, 0.192], ["O", "18f", 0.0362, 0.2051, 0.089], ["O", "18f", 0.0871, 0.2261, 0.7013], ["O", "18f", 0.0865, 0.2278, 0.4001]], "relaxed_in": "PBEsol", "starting_structure": "a measured one from the Crystallography Open Database", "before_relaxation": {"space_group": "R-3", "cell": {"a": 8.124, "c": 21.944}, "sites": [["Cr", "6c", 0, 0, 0.1439], ["Cr", "6c", 0, 0, 0.3492], ["S", "18f", 0.0023, 0.2908, 0.7493], ["O", "18f", 0.0073, 0.8036, 0.1927], ["O", "18f", 0.0349, 0.2049, 0.0891], ["O", "18f", 0.0824, 0.2252, 0.7009], ["O", "18f", 0.0849, 0.2271, 0.4008]]}}, "values": {"volume_Å3_per_atom": 12.37, "density_g_per_cm3": 3.1, "formation_energy_eV_per_atom": -1.576, "band_gap_eV": 1.8, "least_direct_gap_eV": 1.82, "magnetic_order": "antiferromagnetic", "net_spin_moment_μB_per_formula_unit": 0.0, "largest_atomic_spin_moment_μB": 2.33}, "measured": ["Measured at an unlisted temperature: a = 8.124 Å and c = 21.944 Å (Zeitschrift für Kristallographie 204, 57, 1993; COD 9011500). The relaxed volume is 0.6% larger. In the measured cell, the relaxed fractional coordinates put every atom within 0.04 Å of its measured place."], "notes_on_the_results": {"notes": ["Relaxed Cr₂(SO₄)₃: space group R-3, 34 atoms in the primitive cell, 12.37 Å³ per atom, 3.10 g/cm³", "Neighbours: Cr1 and Cr2 have 6 O at 1.94 to 1.98 Å [CrO₆ octahedron, angles 84 to 97°]. S has 4 O (3 at 1.48 and 1 at 1.49 Å). O1, O2, O3 and O4 have 1 S at 1.48 to 1.49 Å and 1 Cr at 1.94 to 1.98 Å (S–O–Cr 136 to 151°).", "Formation energy: −1.576 eV per atom, from bcc Cr (space group Im-3m), orthorhombic S₈ (space group Fddd) and O₂ molecules.", "Magnetism: antiferromagnetic, with no net moment. Spins are opposed in all of the Cr1–Cr2 pairs at 4.50 Å and in all of the Cr2–Cr2 pairs at 4.74 Å. The spins form alternating (012) layers, 2.4 to 3.5 Å apart. The moments within atomic spheres, whose radii are about 0.4 of each atom's shortest bond and so grow with it, are Cr1 ±2.31, Cr2 ±2.33 μB.", "This is the lowest state found from 14 collinear starts. On the structure relaxed from parallel spins, rougher runs with fewer k-points give the states these energies in meV per Cr, by the share of pairs that are opposed: this order (all of Cr1–Cr2 at 4.50 Å, all of Cr2–Cr2 at 4.74 Å and all of Cr1–Cr1 at 4.80 Å), −7.0; all of Cr1–Cr2 at 4.50 Å, 2/3 of Cr2–Cr2 at 4.74 Å and 2/3 of Cr1–Cr1 at 4.80 Å, −5.1; all of Cr1–Cr2 at 4.50 Å, 2/3 of Cr2–Cr2 at 4.74 Å and 1/3 of Cr1–Cr1 at 4.80 Å, −3.5; parallel, 0. With the full k-points, and relaxed only where that promised a gain, this state lies 7.0 meV per Cr below parallel spins. Relaxing this order promised next to no gain, so its structure is the one to which the parallel start relaxed. The list leaves out further states, from −2.8 up.", "Band gap (PBEsol): 1.80 eV, indirect, from the zone-boundary point k = (0.5, 0, 0.5) to the zone-boundary point k = (0, 0.5, 1). The least direct gap is 1.82 eV, at the zone-boundary point k = (0, 0.5, 1). Here k is in the reciprocal axes of the conventional cell."]}, "run_times": {"this_calculation": ["The learned potential PET-OMat, first guess at the structure, which DFT may not use (34 atoms): 10 s on 4 vCPUs (AMD EPYC).", "VASP, PBEsol single point, 18 runs: from 57 s (34 atoms, 16 k-points, light settings) to 17 min (68 atoms, 16 k-points, spin-polarised, light settings) on 32 vCPUs, summing to 97 min.", "The learned potential PET-OMat, finite-difference Hessian to precondition DFT's relaxation (34 atoms): 11 s on 4 vCPUs (AMD EPYC).", "VASP, PBEsol relaxation (34 atoms, 16 k-points, spin-polarised, 6 steps): 12 min on 32 vCPUs (AMD EPYC).", "VASP, PBEsol single point with band energies (34 atoms, 4×4×4 k-mesh, bands at 88 k-points, spin-polarised): 25 min on 32 vCPUs (AMD EPYC).", "Together these used 71 vCPU-hours."]}}